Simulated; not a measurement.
{"formula": "La3RhAuO", "space_group": "P2_1/m", "property": "orbital make-up of the electronic states", "method": {"name": "r²SCAN, with Löwdin's projections of the states", "program": "our DFT code", "known_error": "In our tests on 61 crystals, our DFT code and VASP agreed within 0.05 eV on a centre and 1 point on a share nine times in ten, but another choice of orbitals often changes a share by 10 to 60% of itself, and typically moves a centre by 0.1 eV, or by 0.3 for an early metal's d and 0.7 for a metal's p."}, "notes": ["Our DFT code projects the states on free atoms' orbitals, made orthogonal by Löwdin's method, and our own script averages over energy, so counts and shares are approximate.", "A shell's centre is the mean energy of the middle 80% of its filled states, over all its element's atoms, and its marks are the means around their 10% and 90% points. Its count includes its share of the bonds, so a formally empty shell has one too.", "What a shell has below the lowest energy that is counted, as in the 2s bands of N, O and F, is left out, so its count can be short.", "Energies are from the Fermi level, and states are counted down to −12 eV. A shell may have gaps between its marks, so its centre is a mean and needn't be a level. Weight in a distant band can pull a mark far out, and the centre too.", "Densities of states are of both spins, and are converged to about 5%, except beside narrow peaks and in dips. Those at the Fermi level are averaged over about 0.1 eV, so beside a steep edge they take in its tail.", "The rest of the states lies in shells that aren't named, such as most elements' outer s, or in no orbital, as between the atoms. Most metals' empty p shells aren't projected on, so their neighbours' counts and shares take in part of that weight.", "The d shell of La is wide enough to take in part of the neighbours' states, so its weight in the filled states and at the Fermi level can be too high.", "The f shell of La is empty in the free atom, so its count is mixed in from other states, and its weight in the filled states and at the Fermi level depends much on the projection.", "These states are calculated without spin–orbit coupling, which would split Au 5d."], "values": {"filled_shells": {"La 5d": {"electrons_per_atom": 1.8, "centre_eV": -2.6, "lower_mark_eV": -5.2, "upper_mark_eV": -0.3}, "La 4f": {"electrons_per_atom": 0.2, "centre_eV": -2.79, "lower_mark_eV": -5.0, "upper_mark_eV": -0.3}, "Rh 4d": {"electrons_per_atom": 8.4, "centre_eV": -2.54, "lower_mark_eV": -3.1, "upper_mark_eV": -2.2}, "Au 5d": {"electrons_per_atom": 9.6, "centre_eV": -4.82, "lower_mark_eV": -5.1, "upper_mark_eV": -4.5}, "O 2p": {"electrons_per_atom": 4.7, "centre_eV": -4.89, "lower_mark_eV": -5.5, "upper_mark_eV": -4.0}}, "states_at_the_fermi_level_per_eV_per_atom": 0.55, "mean_states_per_eV_per_atom_in_ranges_from_the_fermi_level": {"−1.5 to 0 eV": 0.34, "−0.3 to 0 eV": 0.59, "0 to 0.3 eV": 0.43, "0 to 1.5 eV": 0.85}, "shares_at_the_fermi_level_percent": {"La 5d": 62, "La 4f": 6, "Rh 4d": 3, "O 2p": 1, "Au 5d": 1, "the rest": 27}, "states_at_the_fermi_level_per_eV_per_atom_of_its_element": {"La 5d": 0.68, "La 4f": 0.06, "Rh 4d": 0.1, "Au 5d": 0.033, "O 2p": 0.049}}, "structure": {"cell": {"a": 8.66, "b": 4.16, "c": 9.182, "beta": 101.16}, "sites": [["La", "2e", 0.0691, 0.25, 0.3324], ["La", "2e", 0.3152, 0.25, 0.9758], ["La", "2e", 0.6217, 0.25, 0.3564], ["Rh", "2e", 0.1554, 0.25, 0.6474], ["Au", "2e", 0.6746, 0.25, 0.725], ["O", "2e", 0.5854, 0.25, 0.0918]], "relaxed_in": "r²SCAN", "starting_structure": "a calculated one from the Alexandria database"}, "ground_state": {"method": "r²SCAN", "program": "our DFT code", "energy_above_hull_meV_per_atom": 48, "magnetic_order": "none"}, "notes_on_the_results": {"notes": ["Within 1.5 eV of the Fermi level the density of states, per eV and atom and averaged over about 0.1 eV, is highest (1.34) at the upper end of that range. Within 1.5 eV of the Fermi level it is lowest (0.039) at −1.35 eV."]}, "run_times": {"this_property": ["Our DFT code, r²SCAN single point with density of states (12 atoms, 180 k-points, 1,024-point k-mesh for the density of states): 69 s on 16 vCPUs (AMD EPYC)."]}}